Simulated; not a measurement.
{"formula": "LaTb3Cr4O12", "space_group": "Pm", "property": "electric field gradients and quadrupole couplings", "method": {"name": "r²SCAN+U (U = 1 eV on Cr)", "program": "our DFT code", "known_error": "In our tests on 74 crystals, none a known magnet or with a U, 83 quadrupole couplings lay typically 10% from the measured ones, but small ones can be far off, and in four salts with nearly degenerate d orbitals Fe's Mössbauer splittings were mostly 1.6 to 3 times too large."}, "notes": ["The gradients are for atoms at rest. Vzz is the tensor's principal value of largest size. A coupling is the size of eQVzz/h, for the isotope's tabulated quadrupole moment Q (Stone, IAEA, INDC(NDS)-0833, 2021). A site's number counts its element's sites in the structure's order.", "The gradients are those of the magnetic state, whose order, uneven filling of the orbitals or slight distortion can give a site a gradient or an asymmetry that the structure's symmetry forbids. Where it makes a site's atoms differ, the largest is given. An NQR line leaves out the hyperfine field of that order, which would split it.", "Any hyperfine field from the 4f moments of Tb is left out.", "The remaining notes are on the crystal's structure and ground state.", "Tb is calculated as trivalent, with its 4f electrons held in the core, so their moment and levels are left out. Its PAW file is pslibrary's, regenerated with an added f projector that was set by agreement with VASP.", "Tb's filled 4f level can really lie above the anions' bands, and narrow the gap greatly.", "In our tests on oxides, the gap in r²SCAN with a U missed measured ones by 0.5 eV on average, and was about as often too wide as too narrow.", "r²SCAN+U can choose the wrong magnetic order, or give one to a crystal that really has none."], "structure": {"cell": {"a": 5.327, "b": 7.63, "c": 5.529, "beta": 90.06}, "sites": [["La", "1a", -0.0005, 0, -0.0026], ["Tb", "1a", 0.4734, 0, 0.5101], ["Tb", "1b", 0.5053, 0.5, 0.3905], ["Tb", "1b", 0.974, 0.5, 0.8858], ["Cr", "2c", 0.4889, 0.2539, 0.9511], ["Cr", "2c", 0.9916, 0.2531, 0.4492], ["O", "1a", 0.5633, 0, 0.9182], ["O", "1a", 0.89, 0, 0.436], ["O", "1b", 0.091, 0.5, 0.4796], ["O", "1b", 0.3873, 0.5, 0.9857], ["O", "2c", 0.1963, 0.2091, 0.7408], ["O", "2c", 0.2978, 0.2034, 0.2547], ["O", "2c", 0.6936, 0.3046, 0.6558], ["O", "2c", 0.7901, 0.3054, 0.1529]], "relaxed_in": "r²SCAN+U (U = 1 eV on Cr)", "starting_structure": "a guess, made by putting other elements into another crystal's structure, and relaxing or resizing it with learned potentials"}, "values": {"sites": {"La": {"Vzz_1e21_V_per_m2": -11.2, "asymmetry": 0.44, "Vzz_axis": "at 52° to its shortest bond (to O)", "isotope": "139La", "quadrupole_coupling_size_MHz": 55.9, "highest_NQR_line_MHz": 11.7}, "Tb1": {"Vzz_1e21_V_per_m2": null}, "Tb2": {"Vzz_1e21_V_per_m2": null}, "Tb3": {"Vzz_1e21_V_per_m2": null}, "Cr1": {"Vzz_1e21_V_per_m2": 0.96, "asymmetry": 0.6, "isotope": "53Cr", "quadrupole_coupling_size_MHz": 3.49, "highest_NQR_line_MHz": 1.85}, "Cr2": {"Vzz_1e21_V_per_m2": -0.32, "asymmetry": 0.45, "isotope": "53Cr", "quadrupole_coupling_size_MHz": 1.16, "highest_NQR_line_MHz": 0.6}, "O1": {"Vzz_1e21_V_per_m2": 5.31, "asymmetry": 0.16, "isotope": "17O", "quadrupole_coupling_size_MHz": 3.28, "highest_NQR_line_MHz": 0.981}, "O2": {"Vzz_1e21_V_per_m2": 4.54, "asymmetry": 0.2, "isotope": "17O", "quadrupole_coupling_size_MHz": 2.81, "highest_NQR_line_MHz": 0.837}, "O3": {"Vzz_1e21_V_per_m2": 4.79, "asymmetry": 0.23, "isotope": "17O", "quadrupole_coupling_size_MHz": 2.97, "highest_NQR_line_MHz": 0.881}, "O4": {"Vzz_1e21_V_per_m2": 4.67, "asymmetry": 0.21, "isotope": "17O", "quadrupole_coupling_size_MHz": 2.89, "highest_NQR_line_MHz": 0.86}, "O5": {"Vzz_1e21_V_per_m2": 4.98, "asymmetry": 0.76, "isotope": "17O", "quadrupole_coupling_size_MHz": 3.09, "highest_NQR_line_MHz": 0.849}, "O6": {"Vzz_1e21_V_per_m2": 4.73, "asymmetry": 0.26, "isotope": "17O", "quadrupole_coupling_size_MHz": 2.93, "highest_NQR_line_MHz": 0.868}, "O7": {"Vzz_1e21_V_per_m2": 4.82, "asymmetry": 0.32, "isotope": "17O", "quadrupole_coupling_size_MHz": 2.99, "highest_NQR_line_MHz": 0.879}, "O8": {"Vzz_1e21_V_per_m2": 4.75, "asymmetry": 0.33, "isotope": "17O", "quadrupole_coupling_size_MHz": 2.94, "highest_NQR_line_MHz": 0.864}}}, "ground_state": {"method": "r²SCAN+U", "program": "our DFT code", "energy_above_hull_meV_per_atom": 12, "magnetic_order_without_4f_moments": "antiferromagnetic"}, "notes_on_the_results": {"notes": ["In 10²¹ V/m², Vzz comes out as −15.1 (asymmetry 0.07) at Tb1, −13.8 (asymmetry 0.03) at Tb2 and −12.8 (asymmetry 0.31) at Tb3. That isn't given as a value, since the 4f electrons are frozen as a round shell, which leaves out their own gradient."]}, "run_times": {"this_property": ["Our DFT code, r²SCAN+U single point with electric field gradients (20 atoms, 180 k-points, spin-polarised): 38 s on 16 vCPUs (AMD EPYC)."]}}